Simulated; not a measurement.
{"formula": "Zn3AsICl2", "space_group": "Pm", "property": "electric field gradients and quadrupole couplings", "method": {"name": "r²SCAN+rVV10", "program": "dft", "known_error": "In our tests on 74 crystals, 83 quadrupole couplings of various elements lay typically 10% from the measured ones, and within 25% four times in five, though small ones can be far off."}, "notes": ["The gradients are for atoms at rest. Vzz is the tensor's principal value of largest size. A coupling is the size of eQVzz/h, for the isotope's tabulated quadrupole moment Q (Stone, IAEA, INDC(NDS)-0833, 2021). A site's number counts its element's sites in the structure's order.", "Spin–orbit coupling is left out, which can move the gradients at and beside I. In our tests it moved some heavy elements' by next to nothing, and Bi's in Bi₂Se₃ by over half.", "The remaining notes are on the crystal's structure and ground state.", "The gap in r²SCAN+rVV10 is typically 20 to 30% too narrow, by our tests."], "caution": "Some of these results are doubtful; see the notes after them.", "values": {"sites": {"Zn1": {"Vzz_1e21_V_per_m2": -8.34, "asymmetry": 0.0, "isotope": "67Zn", "quadrupole_coupling_size_MHz": 24.6, "highest_NQR_line_MHz": 7.38}, "Zn2": {"Vzz_1e21_V_per_m2": -7.04, "asymmetry": 0.4, "isotope": "67Zn", "quadrupole_coupling_size_MHz": 20.8, "highest_NQR_line_MHz": 6.05}, "Zn3": {"Vzz_1e21_V_per_m2": -10.9, "asymmetry": 0.43, "isotope": "67Zn", "quadrupole_coupling_size_MHz": 32.2, "highest_NQR_line_MHz": 9.35}, "As": {"Vzz_1e21_V_per_m2": -3.99, "asymmetry": 0.74, "isotope": "75As", "quadrupole_coupling_size_MHz": 30.0, "highest_NQR_line_MHz": 16.3}, "I": {"Vzz_1e21_V_per_m2": -22.2, "asymmetry": 0.13, "isotope": "127I", "quadrupole_coupling_size_MHz": 370, "highest_NQR_line_MHz": 111}, "Cl1": {"Vzz_1e21_V_per_m2": -11.2, "asymmetry": 0.94, "Vzz_axis": "along b", "isotope": "35Cl", "quadrupole_coupling_size_MHz": 22.1, "highest_NQR_line_MHz": 12.6}, "Cl2": {"Vzz_1e21_V_per_m2": -10.5, "asymmetry": 0.27, "Vzz_axis": "along c", "isotope": "35Cl", "quadrupole_coupling_size_MHz": 20.8, "highest_NQR_line_MHz": 10.5}}}, "structure": {"cell": {"a": 6.708, "b": 4.096, "c": 6.792, "beta": 94.98}, "sites": [["Zn", "1a", 0, 0, 0], ["Zn", "1a", 0.2718, 0, 0.5125], ["Zn", "1b", 0.4528, 0.5, 0.9682], ["As", "1a", 0.3075, 0, 0.8609], ["I", "1b", 0.4881, 0.5, 0.3771], ["Cl", "1a", 0.9654, 0, 0.3336], ["Cl", "1b", 0.808, 0.5, 0.9087]], "relaxed_in": "r²SCAN+rVV10", "starting_structure": "a calculated one, made by putting other elements into a structure from the Materials Project or the Crystallography Open Database and relaxing it with the learned potential PET-OMat"}, "ground_state": {"method": "r²SCAN+rVV10", "program": "dft", "energy_above_hull_meV_per_atom": 15, "magnetic_order": "none"}, "notes_on_the_results": {"notes": ["By Löwdin's projections, Cl1's p orbital along the axis of Vzz holds 1.98 electrons, and the two across it 1.84 each on average; Cl2's p orbital along the axis of Vzz holds 1.97 electrons, and the two across it 1.86 each on average. These counts move charge from anions to cations, so they compare only between sites with like neighbours, and to about 0.03 electron. In our tests an imbalance of under 0.2 electron followed the gradient poorly.", "Where the asymmetry is near 1, Vzz's sign and axis say little."]}, "run_times": {"this_property": ["r²SCAN+rVV10 single point with electric field gradients (7 atoms, 192 k-points): 38 s on 4 vCPUs (Intel Xeon).", "r²SCAN+rVV10 single point (7 atoms, 192 k-points): 63 s on 4 vCPUs (Intel Xeon).", "Together these used 6.7 vCPU-minutes."]}}